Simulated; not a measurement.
{"formula": "Ca4GeN4", "space_group": "P2_1/c", "property": "electric field gradients and quadrupole couplings", "method": {"name": "r²SCAN", "program": "dft", "known_error": "In our tests on 74 crystals, 83 quadrupole couplings of various elements lay typically 10% from the measured ones, and within 25% four times in five, though small ones can be far off."}, "notes": ["The gradients are for atoms at rest. Vzz is the tensor's principal value of largest size. A coupling is the size of eQVzz/h, for the isotope's tabulated quadrupole moment Q (Stone, IAEA, INDC(NDS)-0833, 2021). A site's number counts its element's sites in the structure's order.", "The remaining notes are on the crystal's structure and ground state.", "The gap in r²SCAN is typically 20 to 30% too narrow, by our tests."], "caution": "Some of these results are doubtful; see the notes after them.", "structure": {"cell": {"a": 9.232, "b": 6.027, "c": 11.107, "beta": 116.35}, "sites": [["Ca", "4e", 0.0476, 0.0766, 0.3793], ["Ca", "4e", 0.155, 0.0837, 0.1547], ["Ca", "4e", 0.3533, 0.656, 0.2303], ["Ca", "4e", 0.4222, 0.2443, 0.4557], ["Ge", "4e", 0.2304, 0.6405, 0.4473], ["N", "4e", 0.0884, 0.7466, 0.5144], ["N", "4e", 0.1643, 0.0846, 0.8135], ["N", "4e", 0.3024, 0.612, 0.8839], ["N", "4e", 0.4036, 0.5188, 0.6096]], "relaxed_in": "r²SCAN", "starting_structure": "a measured one from the Crystallography Open Database"}, "values": {"sites": {"Ca1": {"Vzz_1e21_V_per_m2": 2.87, "asymmetry": 0.3, "isotope": "43Ca", "quadrupole_coupling_size_MHz": 2.83, "highest_NQR_line_MHz": 0.601}, "Ca2": {"Vzz_1e21_V_per_m2": 5.86, "asymmetry": 0.24, "isotope": "43Ca", "quadrupole_coupling_size_MHz": 5.78, "highest_NQR_line_MHz": 1.23}, "Ca3": {"Vzz_1e21_V_per_m2": -3.81, "asymmetry": 0.88, "isotope": "43Ca", "quadrupole_coupling_size_MHz": 3.76, "highest_NQR_line_MHz": 0.739}, "Ca4": {"Vzz_1e21_V_per_m2": 5.18, "asymmetry": 0.15, "isotope": "43Ca", "quadrupole_coupling_size_MHz": 5.11, "highest_NQR_line_MHz": 1.09}, "Ge": {"Vzz_1e21_V_per_m2": 3.67, "asymmetry": 0.8, "isotope": "73Ge", "quadrupole_coupling_size_MHz": 17.4, "highest_NQR_line_MHz": 2.74}, "N1": {"Vzz_1e21_V_per_m2": 4.42, "asymmetry": 0.37, "Vzz_axis": "towards a neighbouring Ge", "isotope": "14N", "quadrupole_coupling_size_MHz": 2.19, "highest_NQR_line_MHz": 1.84}, "N2": {"Vzz_1e21_V_per_m2": 4.51, "asymmetry": 0.75, "Vzz_axis": "at 14° to its shortest bond (to Ge)", "isotope": "14N", "quadrupole_coupling_size_MHz": 2.23, "highest_NQR_line_MHz": 2.09}, "N3": {"Vzz_1e21_V_per_m2": 3.61, "asymmetry": 0.26, "Vzz_axis": "towards a neighbouring Ge", "isotope": "14N", "quadrupole_coupling_size_MHz": 1.78, "highest_NQR_line_MHz": 1.46}, "N4": {"Vzz_1e21_V_per_m2": 3.51, "asymmetry": 0.99, "isotope": "14N", "quadrupole_coupling_size_MHz": 1.73, "highest_NQR_line_MHz": 1.73}}}, "ground_state": {"method": "r²SCAN", "program": "dft", "energy_above_hull_meV_per_atom": 0, "magnetic_order": "none"}, "notes_on_the_results": {"notes": ["By Löwdin's projections, N1's p orbital along the axis of Vzz holds 1.32 electrons, and the two across it 1.53 each on average; N2's p orbital along the axis of Vzz holds 1.32 electrons, and the two across it 1.52 each on average; N3's p orbital along the axis of Vzz holds 1.34 electrons, and the two across it 1.51 each on average. These counts move charge from anions to cations, so they compare only between sites with like neighbours, and to about 0.03 electron. In our tests such counts followed large changes of a gradient, but not always those of about 10%.", "Where the asymmetry is near 1, Vzz's sign and axis say little."]}, "run_times": {"this_property": ["r²SCAN single point with electric field gradients (36 atoms, 72 k-points): 16 s on 16 vCPUs (AMD EPYC).", "r²SCAN single point (36 atoms, 72 k-points): 23 s on 16 vCPUs (AMD EPYC).", "Together these used 10 vCPU-minutes."]}}